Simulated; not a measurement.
{"formula": "La3LuSe6", "space_group": "Pnnm", "property": "an insulator's quasiparticle gap, as photoemission measures it", "method": {"name": "G₀W₀, starting from the crystal as relaxed in r²SCAN+rVV10", "program": "dft", "settings": {"start": "HSE06"}, "as_run": ["G₀W₀ from HSE06, by the DFT code, on the structure that r²SCAN+rVV10 relaxed in the DFT code, with the screening's full dependence on frequency and without spin–orbit coupling or phonons. G₀W₀'s gap includes the effect of the self-energy's off-diagonal terms."], "by_quantity": ["band gap, least direct gap: G₀W₀ from HSE06"], "in_general": "One step of many-body perturbation theory corrects a starting functional's band edges for screened exchange and correlation. Excitons, phonons and spin–orbit coupling, which usually lower absorption edges, are left out. Started from r²SCAN it averaged 0.1 eV above 24 simple solids' measured gaps, and started from HSE06 0.3, scattering by 0.2. Those tests extrapolated the basis, where this calculation takes the DFT code's correction for it, and their errors needn't hold where compact d or f levels form a band edge. None of these tests had the self-energy's off-diagonal terms. The DFT code calculates the quasiparticle levels. Our own scripts extrapolate them in k-points, apply the DFT code's correction for the incomplete basis and the effect of its off-diagonal terms, interpolate the corrections onto the crystal's denser bands, and for heavy atoms may estimate spin–orbit coupling from its effect in r²SCAN."}, "caution": "Some of these results are doubtful; see the notes after them.", "structure": {"cell": {"a": 14.684, "b": 17.66, "c": 4.166}, "sites": [["La", "4g", 0.2483, 0.1003, 0], ["La", "4g", 0.3191, 0.8492, 0], ["La", "4g", 0.4512, 0.2817, 0], ["Lu", "2a", 0, 0, 0], ["Lu", "2c", 0, 0.5, 0], ["Se", "4g", 0.1039, 0.2458, 0], ["Se", "4g", 0.1248, 0.89, 0], ["Se", "4g", 0.1865, 0.71, 0], ["Se", "4g", 0.187, 0.4772, 0], ["Se", "4g", 0.4091, 0.5774, 0], ["Se", "4g", 0.4767, 0.1046, 0]], "relaxed_in": "r²SCAN+rVV10", "starting_structure": "a measured one from the Crystallography Open Database"}, "values": {"band_gap_by_G₀W₀_from_HSE06_in_eV": 1.52, "least_direct_gap_by_G₀W₀_from_HSE06_in_eV": 1.52, "excess_of_the_least_direct_gap_over_the_band_gap_by_G₀W₀_from_HSE06_in_eV": 0}, "notes_on_the_results": {"notes": ["G₀W₀ from HSE06, by the DFT code, on the structure that r²SCAN+rVV10 relaxed in the DFT code, with the screening's full dependence on frequency and without spin–orbit coupling or phonons. G₀W₀'s gap includes the effect of the self-energy's off-diagonal terms.", "Band gap by G₀W₀: 1.52 eV, direct, at Γ.", "In HSE06, G₀W₀'s two edge states lie 1.00 eV apart. With bare exact exchange in place of HSE06's exchange and correlation they would lie 6.4 eV apart, so screening and the bands' mixing together take back 4.9 eV. The quasiparticles' weights Z are 0.79 at the top and 0.81 at the bottom.", "Convergence: 6 k-points, with the screening and the empty bands cut off at 100 eV, give an unconverged 1.26 eV between the two states that form the edges once the basis is corrected, but before the bands mix. Extrapolating the mesh, from 3 and 6 points, changes that by +0.02 eV. The DFT code's own correction for the incomplete basis, taken from two further runs on that finer mesh, one without it and one with it and with the program's own choice of bands and screening cutoff, changes it by +0.24 eV. The self-energy's off-diagonal terms, which let the bands mix, are from one more run on that mesh, with more bands, and change the gap by 0.00 eV. The numerical error is about ±0.25 eV, mostly from the basis. That error's share from the basis isn't measured for this crystal, but is taken as 40% of the correction, and at least 0.25 eV. That of the mixing is taken as 1% of the gap.", "HSE06 can mix the empty f levels of La with the d levels, which the off-diagonal terms can undo. The weights Z, the gaps between the same states and any remark on the bands' order are for the states before they mix. The compact f levels of La and Lu converge very slowly with the basis in GW, so where they form a band edge, the gap rests on the DFT code's correction for that basis, and may be off by a few tenths of an eV. But its accuracy isn't established for Lu, where the error may be larger. Spin–orbit coupling narrows r²SCAN's gap by 0.07 eV.", "The self-energy's off-diagonal terms, which G₀W₀ usually leaves out, are included here. They change its band gap by 0.00 eV, and that figure may be off by an amount that isn't measured for this crystal."], "on_the_method": {"caveats": ["HSE06 can mix the empty f levels of La with the d levels, which the off-diagonal terms can undo. The weights Z, the gaps between the same states and any remark on the bands' order are for the states before they mix. The compact f levels of La and Lu converge very slowly with the basis in GW, so where they form a band edge, the gap rests on the DFT code's correction for that basis, and may be off by a few tenths of an eV. But its accuracy isn't established for Lu, where the error may be larger.", "The self-energy's off-diagonal terms, which G₀W₀ usually leaves out, are included here. They change its band gap by 0.00 eV, and that figure may be off by an amount that isn't measured for this crystal.", "The numerical error is about ±0.25 eV, mostly from the basis. That error's share from the basis isn't measured for this crystal, but is taken as 40% of the correction, and at least 0.25 eV. That of the mixing is taken as 1% of the gap."], "uncertainty_of_the_calculation": {"band gap": "0.25 eV"}}}, "run_times": {"this_calculation": ["G₀W₀@HSE06 quasiparticle energies with their ground state, 2 runs (40 atoms, 2,761 bands, 100 eV screening cutoff): 2.5 min (3 k-points) and 11 min (6 k-points) on 60 vCPUs (AMD EPYC).", "G₀W₀@HSE06 quasiparticle energies without the basis correction, with their ground state (40 atoms, 6 k-points, 2,761 bands, 100 eV screening cutoff): 13 min on 60 vCPUs (Intel Xeon).", "G₀W₀@HSE06 quasiparticle energies with the basis correction, with their ground state (40 atoms, 6 k-points, 1,801 bands, 100 eV screening cutoff): 11 min on 60 vCPUs (Intel Xeon).", "G₀W₀@HSE06 quasiparticle energies with the basis correction and off-diagonal terms, with their ground state (40 atoms, 6 k-points, 2,110 bands, 100 eV screening cutoff): 36 min on 60 vCPUs (Intel Xeon).", "r²SCAN+rVV10 single point with band energies (40 atoms, 24 k-points, bands at 2 k-points): 27 s on 16 vCPUs (AMD EPYC).", "r²SCAN single point (40 atoms, 8 k-points): 35 s on 4 vCPUs (AMD EPYC).", "r²SCAN single point (40 atoms, 40 k-points): 27 s on 16 vCPUs (AMD EPYC).", "r²SCAN single point with band energies, 2 runs (40 atoms, 24 k-points): 25 s (bands at 5 k-points) and 65 s (bands at 68 k-points) on 16 vCPUs (AMD EPYC).", "r²SCAN+SOC single point with band energies (40 atoms, 20 k-points, with a search for the band edges over many further k-points): 3.0 min on 16 vCPUs (AMD EPYC).", "Together these used 75 vCPU-hours."]}}